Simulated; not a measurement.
{"formula": "La2AlCrS6", "space_group": "P2_1/c", "property": "Bader charges", "method": {"name": "r²SCAN, with Bader's analysis of the density", "program": "our DFT code", "known_error": "In our tests on over 100 crystals, our DFT code's and VASP's mean charges of an element differed by 0.01 e in the median, and by about 0.3 e at most, in perchlorates, where our DFT code's match a calculation with all the electrons."}, "notes": ["A Bader charge is not an oxidation state: in a salt it's usually smaller, and in an alloy it also counts how the atoms share the space.", "Our own script averages the atoms' charges, and gives any maximum of the density on a bond between two like atoms of a non-metal or metalloid to those atoms.", "The remaining notes are on the crystal's structure and ground state.", "r²SCAN can choose the wrong magnetic order, or give one to a crystal that really has none."], "caution": "The crystal's structure or ground state is in some doubt; see the notes after the results.", "values": {"mean_charges_e": {"La": 1.96, "Al": 2.36, "Cr": 1.42, "S": -1.28}, "mean_basin_volumes_Å3": {"La": 20.1, "Al": 4.8, "Cr": 9.9, "S": 25.2}}, "structure": {"cell": {"a": 6.442, "b": 6.902, "c": 11.28, "beta": 124.65}, "sites": [["La", "4e", 0.2783, 0.0907, 0.749], ["Al", "2a", 0, 0, 0], ["Cr", "2d", 0.5, 0, 0.5], ["S", "4e", 0.1532, 0.0107, 0.2489], ["S", "4e", 0.2369, 0.6937, 0.046], ["S", "4e", 0.3563, 0.1927, 0.046]], "relaxed_in": "r²SCAN", "starting_structure": "a calculated one from the Alexandria database"}, "ground_state": {"method": "r²SCAN", "program": "our DFT code", "energy_above_hull_meV_per_atom": 51, "magnetic_order": "ferromagnetic"}, "notes_on_the_results": {"notes": ["The remaining notes are on the crystal's structure and ground state.", "Without a U, the gap in r²SCAN of a compound with moments on an open d shell can be several times too narrow."]}, "run_times": {"this_property": ["Our DFT code, r²SCAN single point with Bader charges (20 atoms, 128 k-points, spin-polarised): 56 s on 16 vCPUs (AMD EPYC)."]}}